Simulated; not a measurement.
{"formula": "CoIrCuSi", "space_group": "F-43m", "property": "magnetic ordering temperature, exchange couplings and magnons", "method": {"name": "r²SCAN linear response, with a classical Monte Carlo", "program": "The DFT code and UppASD 6.0.2"}, "notes": ["The spins are turned slightly, with all the electrons free to relax, and the energy is mapped on E = −Σ J e·e over pairs of unit vectors, so a positive J favours parallel spins.", "The Curie–Weiss temperature is much rougher than an ordering temperature, and can have the wrong sign where couplings compete.", "A coupling's neighbours are the number of such pairs that an atom of its first site has, on average.", "The values leave out spin–orbit coupling.", "The remaining notes are on the crystal's structure and ground state.", "r²SCAN puts the magnetic metals Cr, Fe and Co too low in energy beside many of their compounds, so one that has been made can seem unstable, most of all where that element is among its competing phases.", "r²SCAN can give a metal moments that are too large, or that the real one lacks, and can choose the wrong order."], "caution": "Some of these results are doubtful; see the notes after them.", "values": {"neel_temperature_K": 280, "mean_field_temperature_K": 379, "curie_weiss_temperature_K": -465, "model_keeps_the_order": true, "magnon_bandwidth_meV": 211, "fastest_magnon_speed_km_per_s": 120, "mean_spins_with_what_they_induce_μB": {"Co": 1.05}, "chief_couplings": [{"pair": "Co–Co", "distance_Å": 4.07, "neighbours": 6, "spins": "opposed", "J_meV": -1.5}, {"pair": "Co–Co", "distance_Å": 4.07, "neighbours": 6, "spins": "parallel", "J_meV": -0.4}, {"pair": "Co–Co", "distance_Å": 5.76, "neighbours": 6, "spins": "opposed", "J_meV": -16.0}, {"pair": "Co–Co", "distance_Å": 7.05, "neighbours": 6, "spins": "parallel", "J_meV": -0.9}, {"pair": "Co–Co", "distance_Å": 7.05, "neighbours": 18, "spins": "67% opposed", "J_meV": 0.2}, {"pair": "Co–Co", "distance_Å": 8.15, "neighbours": 6, "spins": "parallel", "J_meV": 0.9}, {"pair": "Co–Co", "distance_Å": 8.15, "neighbours": 6, "spins": "parallel", "J_meV": -0.1}, {"pair": "Co–Co", "distance_Å": 9.11, "neighbours": 12, "spins": "parallel", "J_meV": 0.23}, {"pair": "Co–Co", "distance_Å": 9.11, "neighbours": 12, "spins": "opposed", "J_meV": 0.15}, {"pair": "Co–Co", "distance_Å": 10.78, "neighbours": 24, "spins": "half opposed", "J_meV": -0.29}, {"pair": "Co–Co", "distance_Å": 10.78, "neighbours": 24, "spins": "half opposed", "J_meV": -0.06}, {"pair": "Co–Co", "distance_Å": 11.52, "neighbours": 6, "spins": "parallel", "J_meV": -1.1}]}, "structure": {"cell": {"a": 5.76}, "sites": [["Co", "4a", 0, 0, 0], ["Ir", "4b", 0.5, 0.5, 0.5], ["Cu", "4c", 0.25, 0.25, 0.25], ["Si", "4d", 0.75, 0.75, 0.75]], "relaxed_in": "r²SCAN", "starting_structure": "a calculated one from the Open Quantum Materials Database"}, "ground_state": {"method": "r²SCAN", "program": "dft", "energy_above_hull_meV_per_atom": 89, "magnetic_order": "antiferromagnetic"}, "notes_on_the_results": {"notes": ["In this calculation it is a metal.", "All of one atom's couplings add up to: Co +103 meV. In such a sum each counts as positive where it favours this order. The model fades them out between 12 and 24 Å, and each sum is of the faded ones, though the chief couplings are given whole. Pairs that the crystal's symmetry relates have different couplings in this order, which no Heisenberg model on a rigid lattice would give. The couplings are therefore averaged for all but the magnons, and then add up to: Co +97.9 meV. In the model, parallel spins lie 109 meV per spin above this order, with the structure held.", "In the model this order is stable against every small turn, so no spiral, canting or other order lies lower.", "Moments this small change their size as they turn, which the model leaves out, so the temperatures may be wrong by a factor of two or more.", "The magnons are from linear spin-wave theory without anisotropy. The higher magnons would be broadened by the electrons' spin flips. The model holds these small moments at a fixed size, so its magnons may be far off.", "The response is on a k-mesh of 864 points, with a smearing of 0.1 eV.", "A metal's distant couplings converge slowly. In our test on 142 metals of up to 16 atoms, by the force theorem, a k-mesh 1.5 times as fine, with the couplings faded out by 36 Å, changed the mean-field temperature by a median 1%. It changed those stiffnesses and magnon speeds that we would give as values by a median 3%, and one in ten by over 14%, and it reversed the order's stability against small turns in 9 of the metals."]}, "run_times": {"this_property": ["r²SCAN single point (8 atoms, 196 k-points, spin-polarised, light settings): 8 s on 4 vCPUs (AMD EPYC).", "r²SCAN single point with exchange couplings (8 atoms, 864 k-points, spin-polarised): 6.2 min on 8 vCPUs (Intel Xeon).", "UppASD, classical Heisenberg Monte Carlo temperature scan with the model's ground state and spin waves (2 spins and 1,204 couplings per cell, supercells of some thousands of spins): 4.4 min on 4 vCPUs (Intel Xeon).", "Together these used 68 vCPU-minutes."]}}